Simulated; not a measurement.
{"formula": "MnPSe3", "space_group": "R-3", "property": "an insulator's band gap by Slater's half-occupation idea, a semilocal stand-in for GW", "method": {"name": "the DFT-1/2 method, starting from the crystal as relaxed in r²SCAN+rVV10", "program": "VASP 6.6.1; Quantum ESPRESSO 7.5 for the free atoms' tabulated potentials", "run_in": "PBEsol-1/2", "in_general": "Ferreira, Marques and Teles's method (2008) adds to PBEsol the change in an atom's potential on losing half an electron, cut off to give the widest gap. It is self-consistent, without spin–orbit coupling. Against Tran and Blaha's measured gaps (2017), ours average 0.3 eV too wide for 32 semiconductors (at worst 1.0), and too narrow for five wide-gap oxides (0.5), seven wide-gap halides (1.0), and copper(I) oxide and halides (0.9). Quantum ESPRESSO's atomic code gives that change in the potential, and VASP the levels. Our own scripts trim the change, add it to the PAW data, choose the shells and radii, and find the band edges.", "caveats": ["The method is poor for magnets. In our tests the gaps of Fe₂O₃, MnO and NiO lay 0.6, 1.6 and 3.3 eV under the measured ones, Cr₂O₃'s wasn't widened, and CoO's and EuO's stayed closed. Both spins have the same correction here, but Doumont, Tran and Blaha (2019) did little better on the first five with one that depends on the spin. It can also err the other way: ferromagnetic GdN got a least direct gap of 1.9 eV, for a measured optical gap of 0.9 (Trodahl et al., 2007).", "Its base functional and its rule for d shells were kept here partly because the alternatives overshot measured gaps further, and this crystal may have been among those compared."]}, "notes": ["The method is poor for magnets. In our tests the gaps of Fe₂O₃, MnO and NiO lay 0.6, 1.6 and 3.3 eV under the measured ones, Cr₂O₃'s wasn't widened, and CoO's and EuO's stayed closed. Both spins have the same correction here, but Doumont, Tran and Blaha (2019) did little better on the first five with one that depends on the spin. It can also err the other way: ferromagnetic GdN got a least direct gap of 1.9 eV, for a measured optical gap of 0.9 (Trodahl et al., 2007)."], "values": {"band_gap_in_PBEsol-1/2_in_eV": 1.65, "excess_of_the_least_direct_gap_over_the_band_gap_in_PBEsol-1/2_in_eV": 0.04}, "structure": {"cell": {"a": 6.354, "c": 20.072}, "sites": [["Mn", "6c", 0, 0, 0.1675], ["P", "6c", 0, 0, 0.4446], ["Se", "18f", -0.0009, 0.3351, 0.2512]], "relaxed_in": "r²SCAN+rVV10", "starting_structure": "a calculated one from the Materials Project"}, "notes_on_the_results": {"notes": ["Band gap in PBEsol-1/2, by VASP, on the structure and in the magnetic order that r²SCAN+rVV10 gave: 1.65 eV, indirect, from a point near k = (0.34, −0.17, 0.51) to a point near k = (0.33, 0.32, 0.11). The least direct gap is 1.69 eV, at a point near k = (0.65, −0.32, 0.6). Here k is in the reciprocal axes of the conventional cell.", "In plain PBEsol, the valence top's projection on the atoms' orbitals is 49% Se p and 48% Mn d. Half an electron was taken from each of Se 4p and Mn 3d.", "The radii were scanned on a coarser k-mesh, where plain PBEsol gives a gap of 0.92 eV. Each shell was scanned with the other kept shells corrected. With Se 4p's potential cut off at 1.68, 1.97 and 2.30 Å, the gap is 1.61, 1.64 and 1.47 eV, against 0.95 without it, so 1.86 Å was taken, at the peak of a curve through those. With Mn 3d's potential cut off at 0.62, 0.72 and 0.84 Å, the gap is 1.64, 1.65 and 1.62 eV, against 1.50 without it, so 0.70 Å was taken, at the peak of a curve through those.", "With the correction, the projection is 49% Se p and 47% Mn d at the valence top, and 60% Mn d and 18% Se p at the conduction bottom.", "Band gap in r²SCAN+rVV10 itself, by our DFT code in the ground state: 1.58 eV, indirect, from a point near k = (0.31, −0.16, 0.21) to a point near k = (0.33, 0.33, 0.1).", "Moments within atomic spheres in PBEsol-1/2: Mn 4.41 μB (r²SCAN+rVV10 has 4.38)."]}, "run_times": {"this_calculation": ["VASP, PBEsol-1/2 ground state and band-edge search, with the coarser runs that choose the correction (10 atoms, 50 k-points, spin-polarised): 14 min on 16 vCPUs (Intel Xeon)."]}}